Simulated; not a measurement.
{"formula": "AgIn2Ga9", "space_group": "P4/mmm", "property": "relaxed structure and formation energy", "method": {"name": "r²SCAN", "program": "dft", "known_error": "On alloys and other crystals with few anions or none in our tests, it missed measured formation enthalpies by 0.05 eV per atom and volumes by 1.5% on average. Its competing phases and elements may have used any of our builds. Put on one zero, their energies agreed within 0.13 meV per atom in nine of ten, but about one magnetic run in fifty ended in another state."}, "notes": ["The hull is built from a list of measured and predicted phases of these elements, in the same method. Most of those were relaxed by a learned potential and then loosely by DFT, which in a few left the potential's cell as it was.", "In our tests the cohesive energies of 22 transition metals missed by 0.4 eV per atom on average, and a compound carries its elements' errors in proportion.", "The states at the Fermi level are averaged over about 0.1 eV.", "A label such as Ga1 counts that element's sites, in the structure's order.", "The formation energy is relative to fcc Ag, tetragonal In and α-Ga.", "Our list of phases has no other structure of this formula, so none was compared."], "caution": "Some of these results are doubtful; see the notes after them.", "structure": {"cell": {"a": 3.925, "c": 15.332}, "sites": [["Ag", "1a", 0, 0, 0], ["In", "2g", 0, 0, 0.3479], ["Ga", "1c", 0.5, 0.5, 0], ["Ga", "2e", 0, 0.5, 0.5], ["Ga", "2h", 0.5, 0.5, 0.2709], ["Ga", "4i", 0, 0.5, 0.1424]], "relaxed_in": "r²SCAN", "before_relaxation": {"source": "a calculated one from the Alexandria database", "space_group": "P4/mmm", "cell": {"a": 4.387, "c": 12.546}, "sites": [["Ag", "1a", 0, 0, 0], ["In", "2g", 0, 0, 0.3293], ["Ga", "1c", 0.5, 0.5, 0], ["Ga", "2e", 0, 0.5, 0.5], ["Ga", "2h", 0.5, 0.5, 0.3203], ["Ga", "4i", 0, 0.5, 0.1541]]}}, "values": {"formation_energy_eV_per_atom": 0.121, "energy_above_hull_meV_per_atom": 137, "cohesive_energy_eV_per_atom": 2.65, "band_gap_eV": 0.0, "states_at_fermi_level_per_eV_per_atom": 0.38, "unenhanced_sommerfeld_coefficient_mJ_per_K2_per_mol_of_atoms": 0.9, "density_g_per_cm3": 6.78, "volume_Å3_per_atom": 19.69, "magnetic_order": "none", "dimensions_of_bonding": 3, "is_polar": false, "nearest_neighbours_Å": {"Ag–Ga": 2.78, "Ga–Ga": 2.78, "In–Ga": 3.02}, "neighbours": {"Ag": "12 Ga (4 at 2.78 and 8 at 2.94 Å) [cuboctahedron]", "In": "8 Ga (4 at 3.02 and 4 at 3.05 Å)", "Ga1": "4 Ag at 2.78 Å and 8 Ga at 2.94 Å [cuboctahedron]", "Ga2": "4 Ga at 2.78 Å and 4 In at 3.05 Å", "Ga3": "4 Ga at 2.78 Å and 4 In at 3.02 Å", "Ga4": "8 Ga (6 at 2.78 and 2 at 2.94 Å) and 2 Ag at 2.94 Å"}, "shortest_distances_of_other_pairs_Å": {"Ag–Ag": 3.93, "In–In": 3.93}, "lowest_mixture_of_other_formulas": [{"formula": "Ga", "share_of_atoms": 0.75}, {"formula": "AgIn2", "space_group": "Fm-3m", "share_of_atoms": 0.25, "formation_energy_eV_per_atom": -0.066, "structure_is_by_analogy": true}], "energy_above_that_mixture_meV_per_atom": 137}, "notes_on_the_results": {"notes": ["DFT reaches this structure both by itself and after a learned potential has taken the relaxation's first steps. No distortion of lower symmetry was looked for, except any that an order of spins or orbitals brings, so the crystal may be unstable against one.", "In a separate calculation of its elastic constants at 0 K, a strain lowered the structure's energy, so it came out mechanically unstable. These values are for it undistorted.", "The crystal's relaxation moved far from the starting structure.", "The AgIn₂ in the mixture lies 19 meV per atom below a measured form, which is in space group I4/mcm (COD 1509415).", "No moments survive from a start with parallel spins."]}, "run_times": {"relaxation_and_ground_state": ["The learned potential PET-MAD, first guess at the structure, which DFT may not use (12 atoms): 19 s on 4 vCPUs (AMD EPYC).", "r²SCAN single point, 8 runs (12 atoms): from 8 s (243 k-points, light settings) to 22 s (392 k-points) on 4 vCPUs, summing to 2.1 min.", "r²SCAN relaxation, 4 runs (12 atoms): from 10 s (196 k-points, 10 steps) to 35 s (384 k-points, 16 steps) on 16 vCPUs, summing to 84 s.", "r²SCAN relaxation (12 atoms, 72 k-points, 5 steps): 21 s on 4 vCPUs (Intel Xeon).", "r²SCAN single point with band energies (12 atoms, 196 k-points, bands at 111 k-points): 10 s on 16 vCPUs (AMD EPYC).", "Together these used 36 vCPU-minutes."]}}